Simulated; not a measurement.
{"formula": "GdNi(SO4)(OH)3", "space_group": "Pnma", "property": "altermagnetism and spin splitting", "method": {"name": "r²SCAN+U (U = 2.4 eV on Ni)", "program": "dft", "known_error": "Its classing of a given order agreed with a second analysis for all 137 antiferromagnets in our tests, and r²SCAN overstated the largest splitting by 40% in the one metal that we set against photoemission (Yang et al., arXiv:2405.12575)."}, "notes": ["These values belong to the calculated collinear order, which may well not be the real one, and another order would have others.", "The remaining notes are on the crystal's structure and ground state.", "In our tests on oxides, the gap in r²SCAN with a U missed measured ones by 0.5 eV on average, and was about as often too wide as too narrow.", "r²SCAN+U can choose the wrong magnetic order, or give one to a crystal that really has none."], "caution": "The crystal's structure or ground state is in some doubt; see the notes after the results.", "structure": {"cell": {"a": 7.069, "b": 7.233, "c": 10.366}, "sites": [["Gd", "4c", 0.2413, 0.25, 0.197], ["Ni", "4a", 0, 0, 0], ["H", "4c", 0.2273, 0.25, 0.9246], ["H", "8d", 0.0225, 0.0514, 0.7638], ["S", "4c", 0.1221, 0.25, 0.5537], ["O", "4c", 0.0547, 0.25, 0.4173], ["O", "4c", 0.1252, 0.25, 0.9875], ["O", "4c", 0.4636, 0.25, 0.8548], ["O", "8d", 0.0457, 0.5638, 0.8094], ["O", "8d", 0.2378, 0.0818, 0.5753]], "relaxed_in": "r²SCAN+U (U = 2.4 eV on Ni)", "starting_structure": "a measured one from the Crystallography Open Database"}, "values": {"is_altermagnet": true, "largest_spin_moment_within_a_sphere_μB": 6.88, "wave_type": "d", "mean_splitting_in_the_top_1_eV_of_filled_states_eV": 0.007, "mean_splitting_in_the_bottom_1_eV_of_empty_states_eV": 0.001, "largest_splitting_in_those_filled_states_eV": 0.053, "is_clearly_below_other_sorts_of_order": false, "best_other_order_less_best_altermagnet_meV_per_magnetic_atom": 0.0}, "ground_state": {"method": "r²SCAN+U", "program": "dft", "energy_above_hull_meV_per_atom": 0, "magnetic_order": "antiferromagnetic", "kind_of_order_is_decided_in_this_method": false}, "notes_on_the_results": {"notes": ["In the calculated order, Ni spins are opposed in all of the Ni–Ni pairs at 3.62 Å. In the calculated order, Gd spins are opposed in all of the Gd–Gd pairs at 3.70 Å. The real crystal's pattern can be another.", "It is an altermagnet, of d-wave type. No translation or inversion takes one spin's atoms to the other's, but a twofold screw rotation does. So the two spins' bands are split, with a sign that changes across two surfaces through Γ. Of the orders that were searched, the best that isn't an altermagnet lies within 0.5 meV per Gd or Ni atom of it, which is too close to rank. That compares the best order of each sort on the structure and k-points of the search's rougher runs, and so leaves out what each gains by relaxing. An order that alternates from cell to cell is no altermagnet. For each of the 7 distinct ways to double the cell, the one that is most like this order was also run, with no atom moved from this order's own relaxed structure. The lowest of those, which alternates across the (001) planes, lies within 0.5 meV per Gd or Ni atom of it, which is too close to rank. The energy that is given for the best other order counts the lowest of the doubled cells too.", "The splittings leave out spin–orbit coupling, and are between each band and the same band of the other spin at its k-point. A mean splitting is over a mesh of 251 k-points that is skewed to keep off the planes where symmetry allows no splitting. The largest splitting found in the top 1 eV of the filled states is 0.053 eV, between −0.89 and −0.84 eV from the valence top, at a point near k = (0.02, 0.3, 0.25). Bands are paired in order of energy, which understates a splitting where they cross. Here k is in the reciprocal axes of the conventional cell.", "The remaining notes are on the crystal's structure and ground state.", "The magnetic order is undecided, since the lowest states are too close to rank with confidence.", "In rougher runs, whose k-points may differ, another magnetic order lies only 1.9 meV per Gd or Ni atom above the one that is given, and has a gap in r²SCAN+U that is about 0.4 eV narrower."]}, "run_times": {"this_property": ["r²SCAN+U single point with band energies (52 atoms, 90 k-points, bands at 125 k-points, spin-polarised): 4.2 min on 16 vCPUs (AMD EPYC).", "r²SCAN+U single point, 8 runs (spin-polarised): from 43 s (52 atoms, 32 k-points) to 2.6 min (104 atoms, 16 k-points) on 16 vCPUs, summing to 12 min.", "Together these used 4.3 vCPU-hours."]}}